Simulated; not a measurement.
{"formula": "Sr2Pd3Ag", "space_group": "P6_3/mmc", "property": "electric field gradients and quadrupole couplings", "method": {"name": "r²SCAN", "program": "our DFT code", "known_error": "In our tests on 74 crystals, 83 quadrupole couplings of various elements lay typically 10% from the measured ones, and within 25% four times in five, though small ones can be far off."}, "notes": ["The gradients are for atoms at rest. Vzz is the tensor's principal value of largest size. A coupling is the size of eQVzz/h, for the isotope's tabulated quadrupole moment Q (Stone, IAEA, INDC(NDS)-0833, 2021).", "The gradient at Pd is what is left of large parts that cancel. In our repeats of gradients over 0.3 × 10²¹ V/m² that passed our other checks, our DFT code's and VASP's sizes differed by over a quarter at 3 of 36 sites of Pd and 12 of 55 of Pt."], "caution": "Some of these results are doubtful; see the notes after them.", "values": {"sites": {"Sr": {"Vzz_1e21_V_per_m2": -0.51, "asymmetry": 0.0, "isotope": "87Sr", "quadrupole_coupling_size_MHz": 3.75, "highest_NQR_line_MHz": 0.625}, "Pd": {"Vzz_1e21_V_per_m2": -10.9, "asymmetry": 0.22, "Vzz_axis": "at right angles to c", "isotope": "105Pd", "quadrupole_coupling_size_MHz": 174, "highest_NQR_line_MHz": 51.8}, "Ag": {"Vzz_1e21_V_per_m2": -13.1, "asymmetry": 0.0}}}, "structure": {"cell": {"a": 5.66, "c": 9.112}, "sites": [["Sr", "4f", "1/3", "2/3", 0.0671], ["Pd", "6h", 0.8319, 0.6638, 0.25], ["Ag", "2a", 0, 0, 0]], "relaxed_in": "r²SCAN", "starting_structure": "a calculated one from the Alexandria database"}, "ground_state": {"method": "r²SCAN", "program": "our DFT code", "energy_above_hull_meV_per_atom": 20, "magnetic_order": "none"}, "notes_on_the_results": {"notes": ["By Löwdin's projections, Pd's d orbitals hold 9.43 electrons, and dxy + dx²−y² − (dxz + dyz)/2 − dz² is +0.05, with z along the axis of Vzz. These counts move charge from anions to cations, so they compare only between sites with like neighbours, and to about 0.03 electron. A positive imbalance makes Vzz more positive, but uneven p orbitals, which aren't counted, often outweigh it.", "At Sr and Ag, a coarser mesh of k-points may change the gradient by up to a quarter, or by 0.04 × 10²¹ V/m² where it is small.", "The remaining notes are on the crystal's structure and ground state.", "Another structure of this formula, one built by analogy with a form of Sr₂Pd₃Au, in space group R-3m, lies 19 meV per atom below the crystal."]}, "run_times": {"this_property": ["Our DFT code, r²SCAN single point with electric field gradients (12 atoms, 847 k-points): 9 s on 16 vCPUs (AMD EPYC).", "Our DFT code, r²SCAN single point with electric field gradients (12 atoms, 486 k-points): 29 s on 4 vCPUs (Intel Xeon).", "Our DFT code, r²SCAN single point (12 atoms, 486 k-points): 37 s on 4 vCPUs (Intel Xeon).", "Together these used 6.8 vCPU-minutes."]}}